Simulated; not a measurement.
{"formula": "MgCN2", "space_group": "R-3m", "property": "barrier to an ion's migration", "of": {"ion": "Mg", "charge": 2, "mechanism": "interstitial", "path": "the easiest"}, "method": {"name": "r²SCAN in a supercell, on paths from nudged elastic bands in the learned potential PET-MAD", "program": "The DFT code, with UPET 0.3.1 and ASE 3.30 for the paths", "known_error": "For insulators' own interstitials we have compared only four barriers with measurements, and plain r²SCAN was 0.2 to 0.4 eV too low for F in three fluorites, and 0.06 for Ag in AgBr."}, "notes": ["The barrier is the least energy, above the lowest form of one isolated interstitial, at which the hops that were found join into an endless path. The energy to make the interstitial, its binding to other defects, and zero-point motion are left out.", "The supercell has 64 atoms and repeats every 8.9 Å, with the crystal's lattice held. The interstitial is made by adding Mg²⁺, against a uniform background charge, so no polaron goes with it.", "The potential's own values and the hops' lengths come from structures that the learned potential PET-MAD relaxed and DFT didn't. The potential was trained on r²SCAN, and has no notion of charge.", "Within one search, any second potential only recalculates the energies, with no atom moved, and its figures aren't given here.", "Fixed settings of the search for hops, unless a run says otherwise: BFGS relaxes the defect's forms to 0.015 eV/Å or for 150 steps, whichever comes first. A band starts with 5 to 9 images between its ends, and has springs of 1 eV/Å² and the improved tangent. FIRE moves it to 0.3 eV/Å or for 25 steps, and then, with its top image climbing and looser limits for the others, to 0.04 eV/Å or for 80 steps. A band that passes a resting place is split there. A top image that hasn't settled is then moved on its own, by BFGS. A hop is given up if its ends relax to other places, if over 0.12 eV/Å is left on its top image, or if an atom jumps over 2.2 Å between images. In a larger cell BFGS relaxes each form and saddle to 0.01 eV/Å or for 110 steps, with a saddle kept from moving along its band. Any band still running 120 minutes into the search is stopped, and so is any relaxation at 180 minutes.", "Fixed settings of DFT's correction of a hop: it takes up to 10 quasi-Newton steps, which start from the potential's force constants and move no atom over 0.2 Å. They end once the next is predicted to change the energy by under 0.02 eV, or 0.06 after the last that is allowed, and that change is added. A saddle whose first forces reach 0.15 eV/Å (rms) is also tested by a step off it, if any step is left.", "The remaining notes are on the crystal's structure and ground state.", "The gap in r²SCAN is typically 20 to 30% too narrow, by our tests."], "caution": "Some of these results are doubtful; see the notes after them.", "values": {"barrier_eV": 0.15, "path_crosses_the_crystal": "in the ab plane", "hops_calculated_in_DFT": [{"between": "form B and form B", "atoms_move_by_Å": [2.25, 2.25], "saddle_above_the_lowest_form_eV": 0.15}, {"between": "form B and form A", "atoms_move_by_Å": [2.8, 2.25], "saddle_above_the_lowest_form_eV": 0.15}, {"between": "form A and form A", "atoms_move_by_Å": [2.8, 2.8], "saddle_above_the_lowest_form_eV": 0.16}], "energy_above_the_lowest_form_eV": {"form B": 0.0, "form A": 0.01}, "neighbours_of_the_ion_that_moves_farthest": {"at_the_limiting_saddle": "4 N at 2.03 to 2.25 Å and 2 C at 2.39 Å", "nearest_other_atom_there": "N at 2.45 Å", "nearest_N_there_had_they_not_moved": "1.64 to 2.75 Å"}, "by_the_learned_potential_alone": {"barrier_without_size_correction_eV": null, "energies_along_the_limiting_hop_without_size_correction_eV": [0.03, 0.08, 0.16, 0.22, 0.23, 0.21, 0.11, 0.11, 0.0], "limiting_hop_bows_by_Å": 0.3}}, "structure": {"cell": {"a": 3.264, "c": 14.125}, "sites": [["Mg", "3a", 0, 0, 0], ["C", "3b", 0, 0, 0.5], ["N", "6c", 0, 0, 0.4134]], "relaxed_in": "r²SCAN", "starting_structure": "a calculated one from the Materials Project"}, "ground_state": {"method": "r²SCAN", "program": "dft", "energy_above_hull_meV_per_atom": 0, "magnetic_order": "none"}, "notes_on_the_results": {"notes": ["As the potential relaxes it in this supercell, without DFT, the interstitial can rest in several forms. Form A is at (0.67, 0.33, 0.15), with 3 C at 2.08 Å and 6 N at 2.12 to 2.46 Å. Form B, which is 0.03 eV higher, is at (0.67, 0.33, 0.09), with 4 N at 1.98 to 2.12 Å and 3 C at 2.32 Å.", "For the other form, DFT's energy is that of a structure which the potential relaxed and DFT didn't, since DFT's forces on it were already small.", "The barrier isn't corrected for the strain between the defect and its periodic copies, which is often worth 0.1 eV. The potential's correction, from a cell of 256 atoms (14.1 Å), wasn't applied, since its energies, on structures that it relaxed and DFT didn't, shift there against each other by up to 0.31 eV, which is more than strain would explain, so the cell's size may matter more than usual. By a sum over point charges, the charge's interaction with its copies makes the barrier too high by about 0.7 eV divided by the static permittivity, which wasn't calculated.", "On the potential's interstitial and saddle, r²SCAN found forces of 0.13 eV/Å (rms). Relaxing them in r²SCAN moved atoms by up to 0.05 Å. That took 1 step for the interstitial and 1 step for the saddle.", "No barrier is given for all three directions, since the search in the learned potential failed to reach the saddle of a hop that may decide the barrier, and a second search, in PET-OMat, gave no sound path either.", "The potential's own barrier has no value, since the top of a hop that may decide the barrier changes from 0.23 to 0.00 eV between supercells of 64 and 256 atoms. Taken as they stand, its energies give 0.22 eV in this supercell.", "The search follows a limited number of forms and hops, and can miss a lower path. Of 26 candidate hops, 19 were followed to a saddle, and 7 of those proved to be several hops in a row.", "The remaining notes are on the crystal's structure and ground state.", "Learned potentials relaxed some other structures of this formula and put them higher, and DFT didn't calculate them, so one may still be lower."]}, "run_times": {"this_property": ["The learned potential PET-MAD, relaxations and nudged elastic bands for an interstitial's hops (65 atoms, at least 19 paths, minima and saddles relaxed again with 257 atoms): 2.1 h on 16 vCPUs (AMD EPYC).", "The learned potential PET-MAD, finite-difference Hessian to precondition DFT's steps, 5 runs (65 atoms): 43 to 63 s each on 4 vCPUs, summing to 4.6 min.", "r²SCAN single point, 9 runs (65 atoms, 1 k-point, charged cell): 6 to 13 s each on 4 vCPUs (AMD EPYC), summing to 90 s.", "Together these used 34 vCPU-hours."]}}